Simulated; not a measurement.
{"formula": "CdVO3", "space_group": "Pnma", "property": "orbital make-up of the electronic states", "method": {"name": "r²SCAN+U (U = 1 eV on V), with Löwdin's projections of the states", "program": "our DFT code", "known_error": "In our tests on eleven compounds of Cr to Ni, VASP's U, which acts on other orbitals than our DFT code's, gave the d states 1 to 9 points more of the valence edge, in one made the lowest empty state another band's, and moved the d states' centre up by up to 0.4 eV and the anion's p down by up to 0.6 in the five where those were compared, while another choice of orbitals often changes a share by 10 to 60% of itself."}, "notes": ["Our DFT code projects the states on free atoms' orbitals, made orthogonal by Löwdin's method, and our own script averages over energy, so counts and shares are approximate.", "A shell's centre is the mean energy of the middle 80% of its filled states, over all its element's atoms, and its marks are the means around their 10% and 90% points. Its count includes its share of the bonds, so a formally empty shell has one too.", "What a shell has below the lowest energy that is counted, as in the 2s bands of N, O and F, is left out, so its count can be short.", "In our tests against measurement (in arXiv:1505.05245 and arXiv:2007.11150), r²SCAN put the d states of Zn and Cd 1.6 to 3.2 eV too high.", "Energies are from the valence-band top, and states are counted down to −12 eV, or −17 for Cd 4d. A shell may have gaps between its marks, so its centre is a mean and needn't be a level. Weight in a distant band can pull a mark far out, and the centre too.", "The U lowers the filled states of the shell that it acts on and raises the empty ones, so these figures depend on its size.", "The shares of the highest filled and the lowest empty state are means over any states that are degenerate with them. Those within 0.3 eV can differ, since a flatter band nearby can outweigh that state.", "The rest of the states lies in shells that aren't named, such as most elements' outer s, or in no orbital, as between the atoms. Most metals' empty p shells aren't projected on, so their neighbours' counts and shares take in part of that weight.", "The remaining notes are on the crystal's structure and ground state.", "r²SCAN+U can choose the wrong magnetic order, or give one to a crystal that really has none.", "A U can give moments to a compound with one d electron that really has none, as it does the metal SrVO₃, and VO₂, whose ions really pair."], "caution": "The crystal's structure or ground state is in some doubt; see the notes after the results.", "structure": {"cell": {"a": 14.31, "b": 3.574, "c": 5.254}, "sites": [["Cd", "4c", 0.1802, 0.25, 0.127], ["V", "4c", 0.4186, 0.25, 0.0807], ["O", "4c", 0.056, 0.25, 0.4556], ["O", "4c", 0.3071, 0.25, 0.8874], ["O", "4c", 0.3889, 0.25, 0.3878]], "relaxed_in": "r²SCAN+U (U = 1 eV on V)", "starting_structure": "a measured one from the Crystallography Open Database"}, "values": {"filled_shells": {"Cd 4d": {"electrons_per_atom": 9.9, "centre_eV": -7.73, "lower_mark_eV": -8.1, "upper_mark_eV": -6.1}, "V 3d": {"electrons_per_atom": 3.0, "centre_eV": -3.69, "lower_mark_eV": -6.2, "upper_mark_eV": -0.2}, "O 2p": {"electrons_per_atom": 5.0, "centre_eV": -4.04, "lower_mark_eV": -6.5, "upper_mark_eV": -2.2}}, "shares_within_0.3_eV_of_the_valence_band_top_percent": {"V 3d": 71, "O 2p": 24, "Cd 4d": 1, "the rest": 4}, "shares_within_0.3_eV_of_the_conduction_band_bottom_percent": {"V 3d": 74, "O 2p": 14, "the rest": 12}, "shares_of_the_highest_filled_state_percent": {"V 3d": 51, "O 2p": 45, "Cd 4d": 3, "the rest": 1}, "shares_of_the_lowest_empty_state_percent": {"V 3d": 75, "O 2p": 12, "the rest": 13}, "other_spins_edge_below_the_valence_band_top_eV": 1.59, "other_spins_edge_above_the_conduction_band_bottom_eV": 0.53, "top_and_bottom_have_opposite_spins": false}, "ground_state": {"method": "r²SCAN+U", "program": "our DFT code", "energy_above_hull_meV_per_atom": 0, "magnetic_order": "ferromagnetic"}, "notes_on_the_results": {"notes": ["The remaining notes are on the crystal's structure and ground state.", "The electrons with a U may settle in several states, and this is the lowest that a search found in this cell."]}, "run_times": {"this_property": ["Our DFT code, r²SCAN+U single point with density of states (20 atoms, 105 k-points, 704-point k-mesh for the density of states, spin-polarised): 77 s on 16 vCPUs (AMD EPYC)."]}}